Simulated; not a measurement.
{"formula": "Rb2NpSe3", "space_group": "C2/m", "property": "band gap", "method": {"name": "HSE06, without phonons or spin–orbit coupling", "program": "dft", "known_error": "We have no test on such magnets, and in our tests on four magnetic dioxides of actinides HSE06 missed the measured gap by 0.3 eV on average."}, "notes": ["Whether the gap is direct is judged in the zone of the magnetic cell, which is twice as large as the crystal's primitive cell and folds its bands.", "Spin–orbit coupling, which is left out, splits a partly filled f shell, and may change this gap markedly.", "The remaining notes are on the crystal's structure and ground state.", "A partly filled 5f shell has several states in r²SCAN, and a calculation can end in one that is up to 0.1 eV per atom above the lowest, with another gap and another ranking of the magnetic orders.", "The ground state's moments on neptunium are the spins alone, without the orbital moments that spin–orbit coupling brings. The real moments on neptunium, and their order, may be quite different, or they may vanish.", "r²SCAN puts the filled 5f levels of neptunium too high and the empty ones too low, so the real gap may be much wider than r²SCAN's.", "r²SCAN+rVV10 can choose the wrong magnetic order, or give one to a crystal that really has none."], "caution": "The crystal's structure or ground state is in some doubt; see the notes after the results.", "structure": {"cell": {"a": 7.639, "b": 13.185, "c": 8.265, "beta": 108.09}, "sites": [["Rb", "2a", 0, 0, 0], ["Rb", "2d", 0, 0.5, 0.5], ["Rb", "4g", 0, 0.3495, 0], ["Np", "4h", 0, 0.1681, 0.5], ["Se", "4i", 0.1882, 0, 0.6976], ["Se", "8j", 0.2398, 0.1905, 0.2957]], "relaxed_in": "r²SCAN+rVV10", "starting_structure": "a calculated one from the Alexandria database"}, "values": {"band_gap_eV": 2.2, "gap_type": "indirect", "least_direct_gap_eV": 2.26, "band_gap_with_spin_orbit_eV": null}, "ground_state": {"method": "r²SCAN+rVV10", "program": "dft", "energy_above_hull_meV_per_atom": 0, "band_gap_eV": 1.1, "band_gap_with_spin_orbit_eV": 0.98, "magnetic_order": "antiferromagnetic"}, "notes_on_the_results": {"notes": ["HSE06 with spin–orbit coupling isn't set up here for magnets. The change that the coupling makes in r²SCAN+rVV10 would leave a gap of 2.07 eV, but what it does to this partly filled shell there needn't hold in HSE06.", "The remaining notes are on the crystal's structure and ground state.", "The ground state's band edges weren't searched for again with spin–orbit coupling, so its gap with that may be too wide."]}, "run_times": {"this_property": ["HSE06 single point with band energies, 2 runs (24 atoms, 12 k-points, bands at 6 k-points, spin-polarised): 14 to 22 min each on 32 vCPUs.", "PBEsol+U single point, 2 runs (24 atoms, 4 k-points, spin-polarised): 35 s to 1.9 min each on 4 vCPUs (Intel Xeon).", "PBEsol+U search for the lowest filling of the orbitals (24 atoms, 4 k-points, spin-polarised, light settings): 4.8 min on 4 vCPUs (Intel Xeon).", "Together these used 20 vCPU-hours."]}}